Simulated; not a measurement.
{"formula": "GaAlAs2", "space_group": "R3m", "property": "core-level shift in X-ray photoemission", "of": {"line": "As 3d", "reference": "arsenic, in space group 166"}, "method": {"name": "r²SCAN without spin–orbit coupling, with a core electron taken out of one atom in a supercell of 64 atoms, and the valence electrons relaxed (ΔSCF). Our own script subtracts the reference crystal's result", "program": "VASP 6.6.1, with our DFT code and pydefect 0.10.1 for a charged supercell's images", "known_error": "In our tests on 31 lines of mostly covalent crystals with a gap and no oxygen or halogen, it missed the measured shifts by 0.3 eV on average, usually too high, and by about 0.9 in diamond, AlN and ZnS, while in ionic oxides most shifts were about 1 eV too high."}, "notes": ["The hole leaves the supercell charged. The screening part includes a correction of +0.18 eV for its periodic images, with the electrons' permittivity of 9.7 to 9.9 that our DFT code gives in r²SCAN.", "Counted from the valence band's top, as the known error's measurements of such crystals are too, a shift tells as much of that top as of the atom's charge. Counted from the Fermi level, as most spectra are, the line would lie higher by up to that top's real distance from the conduction band. The top is r²SCAN's, whose error differs between kinds of state, so a small shift between two crystals with unlike tops may be the functional's.", "The sites of As are numbered as the structure lists them, and a value without a site is the mean over its atoms.", "A positive shift is a higher binding energy than the reference's. The initial-state part is from the level's depth in the ground state, and the screening part is positive where the hole is screened less well than in the reference. Satellites, vibrations and surfaces are left out.", "The level's depth is from the crystal's own cell, and the screening part from two runs of the supercell with the same settings, with the hole and without. There the hole's atom is a species of its own, and the others may have softer PAW files.", "The reference was calculated at its measured structure.", "The remaining notes are on the crystal's structure and ground state.", "The gap in r²SCAN is typically 20 to 30% too narrow, by our tests."], "caution": "Some of these results are doubtful; see the notes after them.", "structure": {"cell": {"a": 4.012, "c": 19.652}, "sites": [["Ga", "3a", 0, 0, 0], ["Al", "3a", 0, 0, 0.4995], ["As", "3a", 0, 0, 0.125], ["As", "3a", 0, 0, 0.6247]], "relaxed_in": "r²SCAN", "starting_structure": "a calculated one from the Materials Project"}, "values": {"binding_energy_from_the_valence_band_top_eV": 40.19, "binding_energy_shift_eV": -1.51, "initial_state_part_eV": -1.95, "screening_part_eV": 0.44, "binding_energy_from_the_valence_band_top_by_site_eV": {"As1": 40.15, "As2": 40.22}, "binding_energy_shift_by_site_eV": {"As1": -1.55, "As2": -1.48}, "initial_state_part_by_site_eV": {"As1": -2.05, "As2": -1.85}, "screening_part_by_site_eV": {"As1": 0.5, "As2": 0.37}, "counted_from": "the valence band's top", "reference_counted_from": "the Fermi level"}, "ground_state": {"method": "r²SCAN", "program": "our DFT code", "energy_above_hull_meV_per_atom": 3, "magnetic_order": "none"}, "notes_on_the_results": {"notes": ["In the supercell of the reference, arsenic, the hole raises the Fermi level by 0.2 eV, so these energies may all be too low by up to that much."]}, "run_times": {"this_property": ["Our DFT code, r²SCAN DFPT permittivity and Born charges with their ground state (4 atoms, 196 k-points, 1,323-point k-mesh for the density and further k-points of its own for the field's response): 60 s on 4 vCPUs (AMD EPYC).", "pydefect, image-charge correction: 2 s on 4 vCPUs (AMD EPYC).", "Its runs, timed or not, include those on its reference."]}}